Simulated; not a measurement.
{"material": "amorphous SiO₂/largely crystalline HfO₂ with an oxide layer of 75% Zr and 25% Pr", "family": "dipole layers between amorphous silica and largely crystalline hafnia", "design": {"dopant": "Pr", "codopant": "Zr", "share": 75}, "added_cations_1e14_per_cm2": {"Pr": 1.81, "Zr": 5.44}, "method": "Learned potentials made this structure. NEP89 quenched the two films, and PET-MAD relaxed them, and then, with every mass set to 25 u, melted the middle of the stack at 5000 K, held it at 3200 K for 4.5 ps, cooled it to 1400 K in 9 ps and then to 100 K, and relaxed it. r²SCAN in our DFT code at 500 eV (PAW, Γ point, dipole correction) then relaxed it for up to 12 steps, towards 0.12 eV/Å. Atoms tagged 0 stayed where the potentials put them, and those tagged 2 moved as one body. The undoped stacks' and crystalline oxides' values were calculated beforehand in our DFT code, with the same PAW files. A threshold shift is the vacuum step of a blank, which is the same stack with a layer of HfO₂, less this stack's. The learned potential is poor for open 4f shells, so it melted La in place of Pr, and only the DFT relaxation tells the two apart. There Pr is trivalent, with its 4f electrons held in the core, so their levels are left out of the gap.", "check_against_measurements": "This method missed its check: for six elements, differences between mean shifts were 0.32 V off, where 0.25 was allowed and predicting no change gives 0.44. That supports a large change's direction, and not its size. The other quantities are unchecked. No measured shift was compared for Pr. No measured shift was compared for Zr.", "limits": "There is no silicon channel, gate metal or fixed charge, and the layer was put at the interface by hand. The potentials have no explicit long-range electrostatics. PET-MAD's energies favour large dipoles more than r²SCAN's do, so it probably exaggerates differences between layers. The slab's free faces can set its gap. The melt's height is fixed by an assumed volume for each oxide, which the added thickness mostly repeats.", "note": "This is one small glass. Its step scatters from glass to glass by 0.6 to 1.2 V, depending on the layer, so only the mean of many is a prediction. A state's shares are as our DFT code divides it among the atoms, and another division would give other shares.", "caution": "Some of these results are doubtful; see the notes after them.", "zero_of_the_shifts": "The blank only adds HfO₂ to HfO₂, which should shift nothing, yet its vacuum step lies 0.26 ± 0.05 V from that of the stack with no layer, for an unknown cause. So the zero of these shifts is unsure by about that much, and those from the blank were mostly more negative than the measured ones.", "threshold_shift_of_all_cells_V": {"mean": -0.261, "standard_error": 0.068, "cells": 128, "mean_from_the_stack_with_no_layer": 0.004}, "r2SCAN": {"vacuum_step_hafnia_less_silica_eV": -3.692, "slab_gap_eV": 0.272, "highest_filled_state_shares": {"O": 0.94, "Si": 0.06, "Hf": 0.0, "Pr": 0.0, "Zr": 0.0}, "lowest_empty_state_shares": {"O": 0.34, "Si": 0.0, "Hf": 0.14, "Pr": 0.0, "Zr": 0.51}, "threshold_shift_V": 2.108, "largest_force_left_eV_per_angstrom": 0.068, "dopants": {"Pr": {"effective_coordination_number": 6.07, "oxygen_bond_angstrom": 2.491, "share_of_its_oxygens_on_Si": 0.64, "share_of_its_oxygens_on_Hf": 0.21}, "Zr": {"effective_coordination_number": 5.3, "oxygen_bond_angstrom": 2.081, "share_of_its_oxygens_on_Si": 0.39, "share_of_its_oxygens_on_Hf": 0.48}}, "Si_O_Si_bridges": 43, "oxygens_on_one_Si": 11, "O_O_bonds": 0}, "structure_from_the_learned_potentials": {"cell_angstrom": [10.5, 10.5, 29.0], "elements": "O O Si O O O O Si O O O Si O O O Si O Si Si O O O O O O O Si O Si Si O O O Si O O Si O Si O Si O O O O Si O O Si O Si O O O O Si O O Si O O Si Si O O Si Si O Si Si O O O Hf O Hf O Hf Hf Hf Hf Hf O O O O O Hf O O O O O O O Hf O Hf O Hf O Hf O O Hf O Hf O Hf O O O Hf O O O O Hf O O O O O Hf O Hf Hf O O O Hf O Hf O O O O Hf O Hf O O O O Pr O O Zr O O Zr O O Zr Pr O O O Zr Zr O O O Zr O O O", "tags": "01110110011110011111010011011001010100000110011000001100011110110000110111122212122222121112121122212221112212111122212212121121121111112222212111111111111111111111111", "positions_angstrom": [[8.967, 6.445, 8.234], [8.722, 10.16, 12.339], [0.65, 2.265, 11.209], [4.818, 6.811, 9.814], [9.405, 0.626, 8.12], [6.352, 7.941, 13.784], [9.445, 5.034, 10.471], [9.169, 3.607, 6.366], [5.308, 5.463, 5.407], [5.776, 2.383, 10.762], [5.99, 10.385, 13.047], [5.194, 8.935, 13.253], [2.491, 6.65, 11.346], [7.286, 8.563, 7.998], [1.901, 3.538, 7.647], [10.175, 9.67, 12.943], [9.734, 1.73, 10.649], [2.022, 4.313, 9.034], [9.21, 0.259, 9.66], [1.761, 1.075, 11.507], [4.008, 9.13, 7.487], [3.598, 4.687, 9.22], [6.119, 5.39, 7.839], [0.86, 5.498, 8.908], [3.979, 9.137, 14.329], [7.441, 2.047, 12.787], [3.455, 10.267, 8.483], [7.185, 4.522, 11.636], [1.533, 10.128, 10.734], [6.698, 5.622, 6.288], [3.082, 10.198, 5.325], [0.387, 10.358, 9.722], [2.336, 0.606, 7.659], [7.54, 0.474, 13.14], [7.866, 4.524, 5.94], [0.535, 3.006, 12.702], [9.377, 0.523, 6.494], [7.292, 7.122, 5.932], [1.704, 3.716, 6.045], [3.676, 7.601, 5.192], [1.979, 0.696, 6.064], [0.878, 9.16, 11.98], [2.82, 9.622, 9.887], [3.804, 6.419, 7.371], [4.608, 0.813, 9.005], [4.374, 4.743, 13.426], [7.487, 0.583, 9.886], [8.884, 2.026, 6.041], [8.414, 7.812, 8.909], [9.402, 3.874, 7.951], [4.685, 5.792, 8.562], [0.396, 0.261, 5.916], [1.456, 3.477, 10.355], [4.654, 5.582, 14.83], [2.661, 4.949, 5.482], [9.754, 5.168, 8.856], [0.123, 4.007, 5.683], [4.695, 5.698, 12.196], [6.478, 3.108, 11.989], [2.836, 4.263, 13.703], [7.685, 6.941, 10.269], [7.172, 8.71, 6.364], [8.174, 5.769, 11.254], [6.554, 2.384, 8.146], [8.358, 9.813, 5.995], [4.127, 9.036, 5.87], [3.829, 6.07, 5.789], [2.122, 2.226, 5.488], [4.084, 6.903, 11.257], [6.154, 1.475, 9.37], [5.762, 9.239, 5.698], [9.054, 9.012, 9.716], [9.199, 4.179, 18.123], [7.391, 2.983, 18.316], [3.056, 1.45, 14.805], [3.956, 9.391, 22.274], [0.454, 5.51, 23.754], [2.203, 1.554, 23.377], [3.817, 8.408, 18.488], [7.451, 4.147, 22.284], [5.862, 5.77, 19.691], [2.204, 6.806, 23.382], [9.194, 5.557, 21.802], [7.456, 7.954, 23.808], [9.191, 0.306, 21.79], [0.453, 7.952, 23.804], [3.951, 9.621, 20.16], [0.453, 4.144, 22.279], [0.393, 9.702, 20.084], [3.284, 7.414, 16.686], [0.174, 1.342, 16.186], [5.706, 8.276, 21.993], [2.611, 4.838, 17.907], [2.202, 5.556, 21.798], [0.717, 8.923, 16.29], [0.492, 8.641, 18.332], [7.451, 2.702, 23.806], [7.453, 9.393, 22.274], [9.2, 3.03, 21.99], [9.169, 5.549, 19.638], [9.202, 8.276, 21.99], [0.452, 9.392, 22.275], [7.448, 0.26, 23.748], [0.521, 4.784, 20.084], [7.555, 8.244, 18.244], [2.172, 2.184, 18.125], [9.199, 1.556, 23.376], [5.702, 3.03, 21.992], [2.134, 0.705, 19.669], [5.705, 5.558, 21.8], [5.65, 9.328, 18.17], [7.308, 1.631, 19.872], [0.184, 2.7, 17.673], [5.709, 4.33, 18.282], [3.955, 0.257, 23.747], [2.205, 3.027, 21.987], [0.454, 2.7, 23.799], [9.066, 0.537, 19.643], [5.7, 0.307, 21.788], [3.954, 7.951, 23.804], [7.489, 4.335, 20.087], [2.204, 8.277, 21.99], [7.484, 9.588, 19.993], [5.705, 6.806, 23.386], [9.571, 7.176, 18.485], [3.95, 3.105, 18.411], [5.701, 1.552, 23.377], [7.501, 6.904, 19.851], [3.937, 4.33, 20.137], [0.445, 0.259, 23.747], [5.644, 0.39, 19.619], [8.148, 8.426, 16.192], [2.354, 5.647, 19.73], [2.324, 9.834, 18.183], [4.186, 3.595, 16.311], [9.223, 9.747, 17.996], [7.45, 5.51, 23.764], [9.202, 6.807, 23.386], [3.95, 2.699, 23.806], [3.954, 4.143, 22.281], [2.2, 0.304, 21.794], [3.949, 1.63, 19.88], [3.953, 5.509, 23.756], [4.182, 6.87, 19.706], [5.293, 1.702, 15.37], [6.226, 6.703, 17.68], [5.538, 1.693, 17.921], [1.3, 2.081, 14.498], [4.549, 8.323, 11.913], [0.223, 0.309, 13.973], [8.079, 7.31, 14.376], [1.114, 3.716, 15.864], [7.676, 5.71, 15.35], [2.366, 8.279, 15.223], [0.937, 5.453, 12.319], [9.766, 8.573, 14.089], [7.898, 0.389, 14.741], [0.275, 1.719, 19.572], [9.481, 10.089, 15.79], [6.07, 5.106, 16.295], [6.918, 3.275, 16.291], [8.862, 1.687, 17.876], [5.382, 3.446, 13.258], [2.676, 5.018, 15.84], [8.879, 6.316, 12.642], [1.853, 7.412, 19.045], [1.76, 6.532, 14.606]]}, "structure_after_r2SCAN": {"cell_angstrom": [10.5, 10.5, 29.0], "elements": "O O Si O O O O Si O O O Si O O O Si O Si Si O O O O O O O Si O Si Si O O O Si O O Si O Si O Si O O O O Si O O Si O Si O O O O Si O O Si O O Si Si O O Si Si O Si Si O O O Hf O Hf O Hf Hf Hf Hf Hf O O O O O Hf O O O O O O O Hf O Hf O Hf O Hf O O Hf O Hf O Hf O O O Hf O O O O Hf O O O O O Hf O Hf Hf O O O Hf O Hf O O O O Hf O Hf O O O O Pr O O Zr O O Zr O O Zr Pr O O O Zr Zr O O O Zr O O O", "tags": "01110110011110011111010011011001010100000110011000001100011110110000110111122212122222121112121122212221112212111122212212121121121111112222212111111111111111111111111", "positions_angstrom": [[8.967, 6.445, 8.234], [8.799, 10.094, 12.146], [0.607, 2.301, 11.132], [4.834, 6.888, 9.734], [9.405, 0.626, 8.12], [6.464, 7.889, 13.59], [9.462, 4.993, 10.455], [9.169, 3.607, 6.366], [5.308, 5.463, 5.407], [5.833, 2.43, 10.621], [6.066, 10.349, 12.894], [5.288, 8.895, 13.132], [2.487, 6.685, 11.246], [7.286, 8.563, 7.998], [1.901, 3.538, 7.647], [10.245, 9.646, 12.784], [9.684, 1.805, 10.596], [2.035, 4.334, 9.005], [9.157, 0.263, 9.646], [1.736, 1.127, 11.548], [4.008, 9.13, 7.487], [3.6, 4.71, 9.245], [6.119, 5.39, 7.839], [0.86, 5.498, 8.908], [4.168, 9.119, 14.298], [7.48, 2.014, 12.688], [3.455, 10.267, 8.483], [7.242, 4.54, 11.659], [1.572, 10.168, 10.73], [6.698, 5.622, 6.288], [3.082, 10.198, 5.325], [0.352, 10.415, 9.824], [2.336, 0.606, 7.659], [7.629, 0.425, 12.923], [7.866, 4.524, 5.94], [0.489, 3.066, 12.607], [9.377, 0.523, 6.494], [7.292, 7.122, 5.932], [1.704, 3.716, 6.045], [3.676, 7.601, 5.192], [1.979, 0.696, 6.064], [1.041, 9.137, 11.963], [2.826, 9.641, 9.888], [3.804, 6.419, 7.371], [4.608, 0.813, 9.005], [4.417, 4.668, 13.187], [7.476, 0.532, 9.944], [8.884, 2.026, 6.041], [8.414, 7.812, 8.909], [9.402, 3.874, 7.951], [4.685, 5.792, 8.562], [0.396, 0.261, 5.916], [1.474, 3.486, 10.323], [4.723, 5.538, 14.57], [2.661, 4.949, 5.482], [9.754, 5.168, 8.856], [0.123, 4.007, 5.683], [4.705, 5.634, 11.973], [6.557, 3.086, 11.842], [2.9, 4.155, 13.488], [7.692, 6.942, 10.276], [7.172, 8.71, 6.364], [8.213, 5.761, 11.213], [6.651, 2.277, 8.002], [8.358, 9.813, 5.995], [4.127, 9.036, 5.87], [3.829, 6.07, 5.789], [2.122, 2.226, 5.488], [4.063, 6.91, 11.145], [6.198, 1.466, 9.222], [5.762, 9.239, 5.698], [9.106, 8.99, 9.691], [9.416, 4.007, 17.767], [7.635, 2.821, 17.875], [3.228, 1.35, 14.466], [4.212, 9.24, 21.909], [0.711, 5.359, 23.389], [2.459, 1.404, 23.012], [4.067, 8.219, 18.118], [7.708, 3.996, 21.919], [6.085, 5.605, 19.33], [2.461, 6.656, 23.017], [9.45, 5.406, 21.437], [7.712, 7.804, 23.444], [9.448, 0.156, 21.426], [0.71, 7.802, 23.439], [4.187, 9.462, 19.8], [0.71, 3.993, 21.914], [0.67, 9.55, 19.748], [3.339, 7.244, 16.372], [0.535, 1.188, 15.949], [5.963, 8.126, 21.628], [2.814, 4.668, 17.602], [2.459, 5.405, 21.433], [0.863, 8.852, 16.002], [0.718, 8.471, 17.999], [7.708, 2.551, 23.441], [7.71, 9.242, 21.909], [9.457, 2.88, 21.625], [9.407, 5.376, 19.266], [9.459, 8.126, 21.625], [0.709, 9.241, 21.91], [7.705, 0.109, 23.383], [0.757, 4.603, 19.738], [7.745, 8.108, 17.948], [2.426, 2.023, 17.816], [9.456, 1.405, 23.011], [5.958, 2.879, 21.627], [2.393, 0.527, 19.295], [5.962, 5.408, 21.435], [5.88, 9.196, 17.844], [7.552, 1.483, 19.467], [0.46, 2.578, 17.332], [5.961, 4.171, 17.93], [4.212, 0.106, 23.382], [2.462, 2.876, 21.622], [0.71, 2.549, 23.434], [9.309, 0.409, 19.293], [5.957, 0.156, 21.423], [4.211, 7.801, 23.439], [7.73, 4.174, 19.733], [2.46, 8.126, 21.625], [7.712, 9.439, 19.681], [5.962, 6.655, 23.022], [9.812, 6.998, 18.13], [4.189, 2.953, 18.037], [5.958, 1.402, 23.012], [7.74, 6.723, 19.501], [4.2, 4.179, 19.784], [0.702, 0.108, 23.382], [5.874, 0.256, 19.242], [8.263, 8.402, 15.979], [2.594, 5.501, 19.384], [2.588, 9.662, 17.82], [4.371, 3.496, 15.985], [9.457, 9.582, 17.749], [7.707, 5.359, 23.399], [9.459, 6.656, 23.021], [4.207, 2.548, 23.441], [4.21, 3.993, 21.916], [2.457, 0.154, 21.429], [4.208, 1.476, 19.53], [4.21, 5.358, 23.391], [4.402, 6.714, 19.385], [5.461, 1.59, 14.959], [6.309, 6.602, 17.391], [5.762, 1.534, 17.533], [1.491, 2.011, 14.173], [4.524, 8.301, 11.865], [0.212, 0.341, 13.776], [8.195, 7.299, 14.204], [1.281, 3.609, 15.621], [7.833, 5.671, 15.16], [2.45, 8.197, 14.908], [0.924, 5.412, 12.158], [9.856, 8.569, 13.937], [7.985, 0.319, 14.54], [0.502, 1.554, 19.219], [9.617, 10.131, 15.594], [6.203, 4.979, 15.958], [7.115, 3.177, 15.914], [9.089, 1.489, 17.423], [5.44, 3.386, 13.106], [2.805, 4.971, 15.556], [9.023, 6.308, 12.544], [2.076, 7.267, 18.762], [1.813, 6.437, 14.341]]}, "notes_on_the_results": {"known_limit": "Where our DFT code holds a lanthanide's 4f shell in the core, it uses pslibrary's PAW files with an added f projector. That projector was set by agreement with VASP, so a repeat in VASP isn't wholly independent. "}, "run_times": ["melt and quench of 2 cells with the learned potential PET-MAD, 64 runs (167 atoms): 2,138 to 7,939 s each on 4 vCPUs (AMD EPYC, Intel Xeon).", "r²SCAN relaxation in our DFT code, 128 runs (167 atoms): 136 to 1,283 s each on 16 vCPUs (AMD EPYC, Intel Xeon).", "HSE06 single point in our DFT code, 4 runs (167 atoms): 531 to 1,352 s each on 16 vCPUs (AMD EPYC, Intel Xeon)."]}